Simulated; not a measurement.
{"formula": "La3In3Al2", "space_group": "Cmcm", "property": "orbital make-up of the electronic states", "method": {"name": "r²SCAN, with Löwdin's projections of the states", "program": "our DFT code", "known_error": "In our tests on 61 crystals, our DFT code and VASP agreed within 0.05 eV on a centre and 1 point on a share nine times in ten, but another choice of orbitals often changes a share by 10 to 60% of itself, and typically moves a centre by 0.1 eV, or by 0.3 for an early metal's d and 0.7 for a metal's p."}, "notes": ["Our DFT code projects the states on free atoms' orbitals, made orthogonal by Löwdin's method, and our own script averages over energy, so counts and shares are approximate.", "A shell's centre is the mean energy of the middle 80% of its filled states, over all its element's atoms, and its marks are the means around their 10% and 90% points. Its count includes its share of the bonds, so a formally empty shell has one too.", "Energies are from the Fermi level, and states are counted down to −12 eV, or −17 for La 5d, In 5s, In 5p and Al 3p. A shell may have gaps between its marks, so its centre is a mean and needn't be a level. Weight in a distant band can pull a mark far out, and the centre too.", "Densities of states are of both spins, and are converged to about 5%, except beside narrow peaks and in dips. Those at the Fermi level are averaged over about 0.1 eV, so beside a steep edge they take in its tail.", "The rest of the states lies in shells that aren't named, such as most elements' outer s, or in no orbital, as between the atoms. Most metals' empty p shells aren't projected on, so their neighbours' counts and shares take in part of that weight.", "The d shell of La is wide enough to take in part of the neighbours' states, so its weight in the filled states and at the Fermi level can be too high.", "The f shell of La is empty in the free atom, so its count is mixed in from other states, and its weight in the filled states and at the Fermi level depends much on the projection.", "These states are calculated without spin–orbit coupling, which would split In 5p.", "The remaining notes are on the crystal's structure and ground state.", "r²SCAN can give a metal moments that are too large, or that the real one lacks, and can choose the wrong order."], "values": {"filled_shells": {"La 5d": {"electrons_per_atom": 2.2, "centre_eV": -1.7, "lower_mark_eV": -5.5, "upper_mark_eV": -0.3}, "La 4f": {"electrons_per_atom": 0.1, "centre_eV": -1.31, "lower_mark_eV": -3.9, "upper_mark_eV": -0.2}, "In 5s": {"electrons_per_atom": 1.1, "centre_eV": -5.78, "lower_mark_eV": -7.7, "upper_mark_eV": -2.7}, "In 5p": {"electrons_per_atom": 2.1, "centre_eV": -2.17, "lower_mark_eV": -5.6, "upper_mark_eV": -0.6}, "Al 3p": {"electrons_per_atom": 2.1, "centre_eV": -2.53, "lower_mark_eV": -6.3, "upper_mark_eV": -0.8}}, "states_at_the_fermi_level_per_eV_per_atom": 0.33, "mean_states_per_eV_per_atom_in_ranges_from_the_fermi_level": {"−1.5 to 0 eV": 0.69, "−0.3 to 0 eV": 0.51, "0 to 0.3 eV": 0.51, "0 to 1.5 eV": 0.76}, "shares_at_the_fermi_level_percent": {"La 5d": 59, "In 5p": 19, "Al 3p": 9, "La 4f": 5, "In 5s": 2, "the rest": 5}, "states_at_the_fermi_level_per_eV_per_atom_of_its_element": {"La 5d": 0.52, "La 4f": 0.044, "In 5s": 0.022, "In 5p": 0.16, "Al 3p": 0.12}}, "structure": {"cell": {"a": 4.747, "b": 11.688, "c": 16.032}, "sites": [["La", "4c", 0, 0.1377, 0.25], ["La", "8f", 0, 0.4179, 0.1105], ["In", "4c", 0, 0.8478, 0.25], ["In", "8f", 0, 0.1231, 0.0362], ["Al", "8f", 0, 0.2892, 0.6047]], "relaxed_in": "r²SCAN", "starting_structure": "a calculated one from the Alexandria database"}, "ground_state": {"method": "r²SCAN", "program": "our DFT code", "energy_above_hull_meV_per_atom": 26, "magnetic_order": "ferromagnetic"}, "notes_on_the_results": {"notes": ["Within 1.5 eV of the Fermi level the density of states, per eV and atom and averaged over about 0.1 eV, is highest (1.39) at the upper end of that range. Within 1.5 eV of the Fermi level it is lowest (0.33) at the Fermi level."]}, "run_times": {"this_property": ["Our DFT code, r²SCAN single point with density of states (16 atoms, 192 k-points, 900-point k-mesh for the density of states, spin-polarised): 2.7 min on 16 vCPUs (AMD EPYC)."]}}